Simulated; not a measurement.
{"formula": "Pt3Ge", "space_group": "I4/mcm", "property": "vacancy", "of": {"defect": "Ge vacancy", "charge": 0}, "method": {"name": "r²SCAN supercell, relaxed in a fixed cell", "program": "dft", "known_error": "In 25 pure metals the vacancy's energy was 0.3 eV from the measured one on average and up to 1.1 eV off; no alloy or metallic compound was checked, and of magnetic compounds only two oxides, whose O vacancies were 0.3 and 0.9 eV too high."}, "notes": ["The values leave out spin–orbit coupling.", "The remaining notes are on the crystal's structure and ground state.", "A real form can lie above another if it is made at high pressure or temperature. DFT can also misrank two forms, as r²SCAN puts rutile above anatase, and hcp Co above bcc."], "caution": "The crystal's structure or ground state is in some doubt; see the notes after the results.", "structure": {"cell": {"a": 5.531, "c": 7.988}, "sites": [["Pt", "4a", 0, 0, 0.25], ["Pt", "8h", 0.1914, 0.6914, 0], ["Ge", "4b", 0, 0.5, 0.25]], "relaxed_in": "r²SCAN", "starting_structure": "a calculated one from the Materials Project"}, "values": {"formation_energy_with_its_atom_put_in_its_element_eV": null, "element_as": null, "change_of_net_moment_muB": null}, "ground_state": {"method": "r²SCAN", "program": "dft", "energy_above_hull_meV_per_atom": 13, "magnetic_order": "none"}, "notes_on_the_results": {"notes": ["Its energy isn't settled. The crystal itself has a lower form, into which the defect lets it relax. With the atom put back, the supercell of 48 atoms relaxes to 4 meV per atom under the crystal, or 0.21 eV in all. There Pt has moved furthest, by 0.18 Å, and to within 0.1 Å the space group is C2/m. In a metal, so small a gain may come from the sampling of k-points. In a supercell of 48 atoms that repeats every 9.6 Å, the calculation gave 1.80 eV for the vacancy, against Ge (space group Fd-3m). The vacancy is set against the supercell relaxed without it, which lies 0.21 eV under the undistorted crystal. A lone vacancy's energy in this crystal may be very different, so nothing here counts as a value. A learned potential (PET-OMat) gave DFT its first guess.", "The remaining notes are on the crystal's structure and ground state.", "Another structure of this formula, one built by analogy with a form of Pt₃Si, in space group C2/m, lies 11 meV per atom below the crystal.", "Spin–orbit coupling takes the ground state's density of states at the Fermi level from 0.17 to 0.20 per eV per atom."]}, "run_times": {"this_property": ["The learned potential PET-OMat, relaxations of a supercell with a vacancy (47 atoms, 1 defect position): 29 s on 16 vCPUs (AMD EPYC).", "r²SCAN relaxation in a fixed cell, 2 runs (3×3×3 k-mesh): 1.7 min (48 atoms, 5 steps) and 1.9 min (47 atoms, 7 steps) on 16 vCPUs (Intel Xeon).", "r²SCAN single point, 5 runs: from 49 s (47 atoms, 3×3×3 k-mesh) to 5.6 min (48 atoms, 216 k-points) on 16 vCPUs (AMD EPYC), summing to 15 min.", "r²SCAN single point, 2 runs (8 atoms): 11 s (162 k-points) and 36 s (1,296 k-points) on 4 vCPUs (AMD EPYC).", "Together these used 5.1 vCPU-hours.", "Its runs, timed or not, include those on the perfect crystal, but not any shared ones behind its element's energy."]}}